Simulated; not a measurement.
{"formula": "TbWO4Br", "space_group": "P-1", "property": "effective masses", "method": {"name": "r²SCAN without spin–orbit coupling or phonons, as the bare bands' conductivity masses, averaged over each edge's carriers at 300 K", "program": "Our DFT code and BoltzTraP2 26.3.1", "known_error": "We have no test with 4f electrons in the core, and in our tests against HSE06 with spin–orbit coupling, r²SCAN's mean masses were 8% off for the electrons of 12 semiconductors and 13% off for the holes of nine, which were mostly too light."}, "notes": ["A carrier's mass is the harmonic mean over directions.", "The distance to the next band is the least at one k-point, among the states within 0.1 eV of the edge.", "Spin–orbit coupling on its heavy atoms can change the masses markedly.", "Real 4f levels, which are left out, can lie within the gap, and then take the place of a band edge.", "Values are capped at 50 mₑ. A heavier mass is only rough, and the interpolation's noise can make it far too light.", "Coordinates of k are in the reciprocal axes of the conventional cell.", "The remaining notes are on the crystal's structure and ground state.", "Tb is calculated as trivalent, with its 4f electrons held in the core, so their moment and levels are left out. Its PAW file is pslibrary's, regenerated with an added f projector that was set by agreement with VASP.", "Tb's filled 4f level can really lie above the anions' bands, and narrow the gap greatly.", "The gap in r²SCAN is usually too narrow, unless a real 4f level lies inside it.", "The ground state's values with spin–orbit coupling are our DFT code's without it, plus the changes that VASP finds in r²SCAN, since our DFT code can't add it with our PAW files that hold 4f electrons in the core."], "values": {"electron_mass_mₑ": 1.6, "electron_masses_by_direction_mₑ": {"at 16° from [1−11]": 1.3, "at 19° from the normal to the bc plane": 1.7, "at 4° from [011]": 1.9}, "electron_density_of_states_mass_mₑ": 1.6, "effective_density_of_conduction_states_at_300_K_per_cm3": 4.9e+19, "conduction_bottom_at": "zone-boundary point k = (0.5, 0, −0.5)", "distance_to_the_next_conduction_band_eV": 0.2, "hole_mass_mₑ": 1.2, "hole_masses_by_direction_mₑ": {"along a": 0.39, "at 4° from b": "over 50", "normal to the ab plane": "over 50"}, "hole_density_of_states_mass_mₑ": 5.7, "effective_density_of_valence_states_at_300_K_per_cm3": 3.4e+20, "valence_top_at": "zone-boundary point k = (0, 0.5, −0.5)", "distance_to_the_next_valence_band_eV": 0.57}, "structure": {"cell": {"a": 6.948, "b": 7.26, "c": 10.932, "alpha": 103.37, "beta": 108.1, "gamma": 94.36}, "sites": [["Tb", "2i", 0.1207, 0.3398, 0.2342], ["Tb", "2i", 0.1611, 0.1097, 0.7321], ["W", "2i", 0.2263, 0.8157, 0.1328], ["W", "2i", 0.2686, 0.5886, 0.6256], ["O", "2i", 0.0951, 0.011, 0.1821], ["O", "2i", 0.1386, 0.6359, 0.1982], ["O", "2i", 0.1568, 0.7838, 0.7018], ["O", "2i", 0.1571, 0.7345, 0.9579], ["O", "2i", 0.1622, 0.5046, 0.4485], ["O", "2i", 0.2264, 0.4017, 0.6975], ["O", "2i", 0.4653, 0.3472, 0.3328], ["O", "2i", 0.5053, 0.1176, 0.7952], ["Br", "2i", 0.2381, -0.0051, 0.4794], ["Br", "2i", 0.3136, 0.2816, 0.0192]], "relaxed_in": "r²SCAN", "starting_structure": "a calculated one from the Materials Project"}, "ground_state": {"method": "r²SCAN", "program": "our DFT code", "energy_above_hull_meV_per_atom": 0, "magnetic_order_without_4f_moments": "none"}, "notes_on_the_results": {"notes": ["Holes, whose edge lies at the zone-boundary point k = (0, 0.5, −0.5): 0.39 mₑ along a, 600 at 4° from b and 3100 normal to the ab plane, with a harmonic mean of 1.16. Their density-of-states mass, with all bands and valleys, is 5.67 mₑ. At the edge's own wavevector, the next band lies 0.73 eV lower. Among the states within 0.1 eV of the edge, that vertical distance falls to about 0.57 eV."]}, "run_times": {"this_property": ["Our DFT code, r²SCAN single point with band energies, 5 runs (28 atoms, 24 k-points): from 26 s (bands at 61 k-points) to 60 s (bands at 299 k-points) on 16 vCPUs (AMD EPYC), summing to 3.8 min.", "BoltzTraP2, band interpolation and Boltzmann transport (28 atoms, 5 bands, 584 irreducible k-points): 8 s on 4 vCPUs (AMD EPYC).", "Together these used 61 vCPU-minutes."]}}